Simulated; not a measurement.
{"material": "amorphous Nd₀.₆Sc₀.₄O₁.₅ on GaN", "family": "amorphous insulators on GaN and silicon carbide", "design": {"channel": "GaN", "host": "Nd", "guest": "Sc", "share": 0.4, "nitrogen": 0}, "what": "band alignment of amorphous Nd₀.₆Sc₀.₄O₁.₅ on GaN(0001)", "method": "The line-up is the mean of 10 stacks in r²SCAN, and the insulator's edges are the median of 6 vibrating cells in dielectric-dependent PBE0. All were quenched with the learned potential PET-MAD. The channel's edges are HSE06's, with spin–orbit coupling. The code is our DFT code, but for the channel's lattice and spin–orbit shift and the permittivity, which are VASP's. The interfaces are abrupt, with no interlayer. A stack has a gap if r²SCAN gives it over 0.3 eV at its one k-point. The others are averaged in, and the barriers are unsound if they are the majority. The optical permittivity is from r²SCAN in VASP.", "check_against_measurements": {"summary": "Barriers for holes were compared with 18 photoemission values from three groups, mostly of simple oxides on GaN. A change of insulator within one group's values was 0.63 eV off, against 1.03 eV for predicting no change, but among the metal oxides alone it was hardly better than predicting no change. Barriers for electrons failed the same check (1.6 eV off, no better than no change), and oxynitrides, the interface's own dipole and the other properties are unchecked.", "properties": {"barrier for holes": {"bar": "missed, with an error in a change of 0.63 eV, where 0.5 was allowed and predicting no change gives 1.03", "least_change_taken_as_resolved": "0.65 eV"}}, "failed": {"barrier for electrons": "an error in a change of 1.63 eV, against a bar of 0.50 and 1.60 for predicting no change"}}, "known_limit": "Against 12 measured cases on GaN and SiC, ten of this method's conduction edges were within about 0.8 eV, as often high as low. MgO's was about 3 eV too low, and that of an oxide of Al and Ti 1.5 eV too high. So a change in the barrier for electrons between insulators was no better than predicting none. Where our DFT code holds a lanthanide's 4f shell in the core, it uses pslibrary's PAW files with an added f projector. That projector was set by agreement with VASP, so a repeat in VASP isn't wholly independent.", "caveats": ["The learned potential treated Nd as La. DFT has Nd with its 4f shell in the core, so the edges leave out any 4f levels.", "By our own rule, a cell is partly crystallised if its cations' strongest Bragg peak is over half a perfect crystal's. Glassy ones have 0.15 to 0.4 of it, and some lie between.", "The hybrid's gaps of these glasses can miss those of real films by about 2 eV either way. Silica's is 9.9 eV against a measured 8.9 (Afanas'ev and Stesmans, 2000), and MgO's barriers on GaN are 2.3 eV for holes and 0.1 for electrons, against a measured 1.2 and 2.8 (Supardan and colleagues, 2019)."], "percent_of_stacks_with_a_gap": 100.0, "channel_gap_ev": 3.154, "values": {"electron_barrier_ev": 1.579, "hole_barrier_ev": 0.577, "insulator_gap_ev": 5.31, "density_g_cm3": 5.557, "optical_permittivity": 4.064}, "standard_errors_of_sampling": {"electron_barrier_ev": 0.166, "hole_barrier_ev": 0.151, "insulator_gap_ev": 0.082, "density_g_cm3": 0.103, "optical_permittivity": 0.072}, "partly_crystallised_but_counted_with_the_rest": {"stacks": "0 of 10", "cells_of_the_glass": "0 of 6"}, "definitions": "The barrier for holes is the channel's valence edge less the insulator's, and that for electrons is the insulator's conduction edge less the channel's. By our own rule, the glass's valence edge passes over one filled level for every 20 anions, which in oxides usually puts it 0.2 to 0.7 eV under the highest, and with nitrogen can put it further. Its conduction edge passes over up to as many empty levels that are spread over fewer than ten atoms.", "run_times": ["r²SCAN and HSE06 on the channel's crystal in our DFT code (4 atoms): 11 s on 16 vCPUs (Intel Xeon).", "melt, quench and vibrations of the glass with PET-MAD, 6 runs (100 atoms): 854 to 1,808 s each on 4 vCPUs (AMD EPYC, Intel Xeon).", "r²SCAN relaxation of the glass in our DFT code, 6 runs (100 atoms): 264 to 701 s each on 16 vCPUs (AMD EPYC, Intel Xeon).", "levels of the glass in our DFT code, once with HSE06 and twice with dielectric-dependent PBE0, 6 runs (100 atoms): 231 to 474 s each on 16 vCPUs (AMD EPYC, Intel Xeon).", "melt and quench of the insulator on the channel with PET-MAD, 10 runs (277 atoms): 620 to 1,529 s each on 16 vCPUs (AMD EPYC, Intel Xeon).", "r²SCAN relaxation of the stack in our DFT code, 10 runs (367 atoms): 399 to 919 s each on 16 vCPUs (AMD EPYC, Intel Xeon)."]}